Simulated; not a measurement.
{"formula": "Mg4RhIrSn2", "space_group": "P-6m2", "property": "Mössbauer parameters", "of": {"nucleus": "193Ir"}, "method": {"name": "r²SCAN", "program": "dft", "known_error": "These runs use's own PAW data, which differ from the ground state's."}, "notes": ["Spin–orbit coupling is left out, which can move the gradients at and beside Ir and Sn. In our tests it moved some heavy elements' by next to nothing, and Bi's in Bi₂Se₃ by over half."], "structure": {"cell": {"a": 4.531, "c": 8.628}, "sites": [["Mg", "2g", 0, 0, 0.327], ["Mg", "2h", "1/3", "2/3", 0.1745], ["Rh", "1a", 0, 0, 0], ["Ir", "1d", "1/3", "2/3", 0.5], ["Sn", "1e", "2/3", "1/3", 0], ["Sn", "1f", "2/3", "1/3", 0.5]], "relaxed_in": "r²SCAN", "starting_structure": "a calculated one from the Open Quantum Materials Database"}, "values": {"sites": {"Ir": {"isomer_shift_mm_per_s": 0.01, "quadrupole_splitting_mm_per_s": -0.77, "Vzz_1e21_V_per_m2": -4.96, "asymmetry": 0, "Vzz_axis": "along c (towards a neighbouring Mg)"}}}, "ground_state": {"method": "r²SCAN", "program": "dft", "energy_above_hull_meV_per_atom": 0, "magnetic_order": "none"}, "notes_on_the_results": {"notes": ["The parameters are for atoms at rest. Velocities are for the γ ray of 73 keV. The splitting has the sign of eQVzz, for the ground level's tabulated quadrupole moment Q of +751 mb (Stone, IAEA, INDC(NDS)-0833, 2021).", "At Ir, a coarser mesh of k-points changes the quadrupole splitting by 0.05 mm/s.", "By Löwdin's projections in the DFT code, Ir's d orbitals hold 8.53 electrons, and dxy + dx²−y² − (dxz + dyz)/2 − dz² is −0.11, with z along the axis of Vzz. These counts move charge from anions to cations, so they compare only between sites with like neighbours, and to about 0.03 electron. A positive imbalance makes Vzz more positive, but uneven p orbitals, which aren't counted, often outweigh it.", "The isomer shift is against Ir metal, from the density at the nucleus by a straight line that is fitted to the measured shifts of 7 sites. So few sites make the known error itself unsure, and five of them are complex ions, which we calculated in salts of our own choice."]}, "run_times": {"this_property": ["r²SCAN single point with electric field gradients (8 atoms, 3,240 k-points): 2.2 min on 4 vCPUs (Intel Xeon).", "r²SCAN single point with electric field gradients on a coarser k-mesh as a check (8 atoms, 1,568 k-points): 52 s on 4 vCPUs (Intel Xeon).", "r²SCAN single point (8 atoms, 726 k-points): 25 s on 4 vCPUs (AMD EPYC).", "Together these used 14 vCPU-minutes."]}}